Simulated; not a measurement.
{"material": "amorphous Ni₃₈Co₃₀Fe₂₀B₁₂", "nominal_atomic_percent": {"B": 12.0, "Co": 30.0, "Fe": 20.0, "Ni": 38.0}, "how_its_cells_were_made": "The learned potential PET-OMat-S 1.0 cooled 4 melts of about 100 atoms (starting temperature 2700 to 3000 K) at 74 to 82 K/ps, with its pressure corrected to DFT's, to 45% of their starting temperature, and then to 300 K in a few ps. VASP, in r²SCAN at one k-point, with collinear spin from a ferromagnetic start, then relaxed each glass's atoms and volume at 0 K. So fast a quench leaves more disorder than a real glass has, and the composition may really crystallise or unmix.", "cell": "Number 3 of 4. One cell's values scatter about the glass's.", "atoms_in_the_cell": {"B": 12, "Co": 30, "Fe": 20, "Ni": 38}, "structure": {"method": "A learned potential's quench, relaxed in r²SCAN by VASP.", "cubic_cell_side_angstrom": 10.163, "positions_angstrom": {"B": [[7.85, 9.6, 8.18], [7.21, 4.7, 2.68], [7.07, 5.46, 6.7], [3.59, 3.57, 8.36], [6.96, 2.8, 9.81], [4.76, 8.03, 1.83], [9.23, 9.57, 5.61], [9.14, 2.25, 6.92], [4.98, 0.66, 9.03], [1.42, 3.97, 6.73], [7.32, 6.1, 9.61], [8.39, 1.36, 3.09]], "Co": [[4.19, 5.97, 5.1], [7.9, 6.55, 3.68], [9.59, 4.16, 7.56], [7.39, 8.16, 9.5], [3.34, 6.78, 1.21], [5.38, 9.37, 0.34], [4.16, 4.44, 1.56], [2.54, 5.29, 9.89], [2.9, 5.33, 7.44], [3.94, 7.04, 8.93], [9.51, 7.68, 2.48], [9.39, 0.37, 7.31], [1.53, 1.27, 1.86], [3.05, 1.62, 8.38], [8.65, 5.48, 5.48], [3.29, 0.65, 0.26], [7.15, 4.38, 8.53], [3.59, 9.29, 8.6], [8.27, 9.07, 1.25], [1.83, 7.83, 9.83], [0.36, 3.37, 0.79], [7.99, 9.33, 4.07], [3.58, 2.05, 2.49], [9.4, 9.77, 9.46], [9.27, 4.79, 2.37], [2.15, 4.77, 5.1], [9.03, 4.87, 10.0], [1.0, 1.96, 6.88], [8.92, 2.4, 9.09], [1.84, 3.88, 2.57]], "Fe": [[4.01, 3.84, 4.0], [2.81, 2.96, 0.36], [9.99, 8.18, 7.6], [7.62, 3.44, 6.41], [5.65, 2.65, 5.55], [10.13, 3.69, 5.15], [0.76, 9.33, 1.04], [9.55, 7.33, 10.12], [6.37, 7.09, 5.41], [6.54, 8.27, 2.72], [0.58, 6.01, 6.38], [4.93, 0.08, 2.58], [5.14, 4.66, 6.86], [3.11, 9.47, 6.16], [5.4, 6.08, 2.82], [5.66, 9.39, 5.22], [4.09, 1.22, 4.62], [1.77, 2.07, 4.53], [7.14, 0.97, 6.73], [0.05, 10.04, 3.35]], "Ni": [[8.53, 6.34, 7.88], [5.88, 3.04, 2.83], [0.96, 9.99, 5.65], [2.49, 9.96, 3.75], [0.96, 1.4, 9.66], [8.0, 3.29, 3.94], [5.48, 2.58, 8.33], [7.01, 0.71, 1.83], [3.1, 9.07, 1.64], [6.12, 6.65, 8.02], [5.61, 6.83, 0.41], [7.04, 0.77, 9.46], [7.76, 6.45, 1.36], [9.37, 1.05, 1.16], [4.68, 0.84, 6.91], [0.67, 5.93, 8.75], [0.48, 5.86, 3.84], [9.76, 7.79, 4.96], [9.12, 1.36, 5.07], [4.79, 4.79, 9.3], [3.31, 2.97, 6.38], [5.28, 2.07, 0.6], [1.57, 7.89, 2.87], [8.05, 2.92, 1.41], [6.34, 4.79, 4.66], [5.88, 9.17, 7.91], [6.66, 1.13, 4.17], [2.85, 5.91, 3.19], [6.46, 4.5, 0.77], [0.93, 6.0, 1.34], [4.36, 7.61, 6.64], [2.09, 7.64, 7.49], [10.04, 2.48, 3.02], [1.43, 9.88, 8.14], [2.14, 7.43, 5.11], [1.46, 3.57, 8.66], [4.18, 8.11, 3.82], [7.83, 8.52, 6.53]]}}, "density": {"method": "The volume that VASP's r²SCAN gave after the learned potential's quench.", "known_error": "Against 31 measured amorphous metals it was 3% high on average, and its root-mean-square error in a change was 9%.", "g_per_cm3": 8.3}}